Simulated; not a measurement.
{"material": "amorphous Si₀.₅Ti₀.₅O₁.₇₁N₀.₁₉ on 4H-SiC", "family": "amorphous insulators on GaN and silicon carbide", "design": {"channel": "4H-SiC", "host": "Ti", "guest": "Si", "share": 0.5, "nitrogen": 0.1}, "what": "one periodic stack of amorphous Si₀.₅Ti₀.₅O₁.₇₁N₀.₁₉ and 4H-SiC(0001), with two interfaces", "formula": "Ti18C120H24N8O72Si138", "method": "Quenched from the melt with the learned potential PET-MAD, and partly relaxed in r²SCAN with the channel's inner planes held. The barriers use this stack's line-up, HSE06 edges for the channel, and dielectric-dependent PBE0 edges for the vibrating glass. The channel is two mirrored halves, whose backs are capped with hydrogen and face each other across a gap.", "check_against_measurements": {"summary": "Barriers for holes were compared with 18 photoemission values from three groups, mostly of simple oxides on GaN. A change of insulator within one group's values was 0.63 eV off, against 1.03 eV for predicting no change, but among the metal oxides alone it was hardly better than predicting no change. Barriers for electrons failed the same check (1.6 eV off, no better than no change), and oxynitrides, the interface's own dipole and the other properties are unchecked.", "properties": {"barrier for holes": {"bar": "missed, with an error in a change of 0.63 eV, where 0.5 was allowed and predicting no change gives 1.03", "least_change_taken_as_resolved": "0.65 eV"}}, "failed": {"barrier for electrons": "an error in a change of 1.63 eV, against a bar of 0.50 and 1.60 for predicting no change"}}, "known_limit": "Against 12 measured cases on GaN and SiC, ten of this method's conduction edges were within about 0.8 eV, as often high as low. MgO's was about 3 eV too low, and that of an oxide of Al and Ti 1.5 eV too high. So a change in the barrier for electrons between insulators was no better than predicting none.", "caveats": ["By our own rule, a cell is partly crystallised if its cations' strongest Bragg peak is over half a perfect crystal's. Glassy ones have 0.15 to 0.4 of it, and some lie between.", "The hybrid's gaps of these glasses can miss those of real films by about 2 eV either way. Silica's is 9.9 eV against a measured 8.9 (Afanas'ev and Stesmans, 2000), and MgO's barriers on GaN are 2.3 eV for holes and 0.1 for electrons, against a measured 1.2 and 2.8 (Supardan and colleagues, 2019)."], "against_photoemission": "This very pair wasn't compared. In the check's SiO₂ on 4H-SiC, the insulator's conduction edge over the channel's valence edge is 0.13 eV above one group's measured value, and the barrier for holes is 0.88 eV above one group's measured value. Nitrogen moves the valence edge, and this design may miss by another amount.", "quench_ps": 13.8, "partly_crystallised": false, "strongest_bragg_peak_of_the_cations": 0.194, "barriers_ev": {"electrons": 0.383, "holes": 2.061}, "r2scan_gap_at_one_k_point_ev": 1.841, "largest_force_left_ev_angstrom": 0.056, "structure_from_learned_potential": {"lattice_angstrom": [[9.228, 5.328, 0.0], [-9.228, 5.328, 0.0], [0.0, 0.0, 46.226]], "sites_fractional": [["Si", 0.9971, 0.5019, 0.5944], ["Si", 0.1702, 0.8377, 0.5915], ["Si", 0.9956, 0.9994, 0.5933], ["Si", 0.1681, 0.3368, 0.5948], ["Si", 0.3296, 0.6677, 0.5933], ["Si", 0.3303, 0.1677, 0.5931], ["Si", 0.5026, 0.5087, 0.5949], ["Si", 0.6631, 0.8325, 0.5929], ["Si", 0.5011, 0.0088, 0.5926], ["Si", 0.6657, 0.3384, 0.5893], ["Si", 0.8322, 0.6681, 0.5913], ["Si", 0.8265, 0.1678, 0.5941], ["C", 0.1638, 0.6671, 0.5794], ["C", 0.3344, 0.0052, 0.5781], ["C", 0.1643, 0.1686, 0.5805], ["C", 0.333, 0.5025, 0.5801], ["C", 0.497, 0.8367, 0.5804], ["C", 0.4955, 0.3366, 0.58], ["C", 0.6666, 0.6692, 0.5785], ["C", 0.8303, 0.0025, 0.5801], ["C", 0.6663, 0.1703, 0.5781], ["C", 0.8352, 0.5033, 0.5779], ["C", 0.0008, 0.8357, 0.5794], ["C", 0.9987, 0.3339, 0.5815], ["Si", 0.1659, 0.6662, 0.5385], ["Si", 0.3339, 0.0012, 0.5379], ["Si", 0.1663, 0.1672, 0.5389], ["Si", 0.3334, 0.5003, 0.539], ["Si", 0.4991, 0.8336, 0.5389], ["Si", 0.4985, 0.334, 0.5386], ["Si", 0.6662, 0.6667, 0.5382], ["Si", 0.8328, 0.0006, 0.5388], ["Si", 0.6667, 0.1668, 0.5378], ["Si", 0.8345, 0.5008, 0.5378], ["Si", 0.0001, 0.8338, 0.5383], ["Si", 0.9998, 0.3334, 0.5394], ["C", 0.1667, 0.5, 0.5249], ["C", 0.3333, 0.8333, 0.5249], ["C", 0.1667, 1.0, 0.5249], ["C", 0.3333, 0.3333, 0.5249], ["C", 0.5, 0.6667, 0.5249], ["C", 0.5, 0.1667, 0.5249], ["C", 0.6667, 0.5, 0.5249], ["C", 0.8333, 0.8333, 0.5249], ["C", 0.6667, 1.0, 0.5249], ["C", 0.8333, 0.3333, 0.5249], ["C", 0.0, 0.6667, 0.5249], ["C", 0.0, 0.1667, 0.5249], ["Si", 0.1667, 0.5, 0.4839], ["Si", 0.3333, 0.8333, 0.4839], ["Si", 0.1667, 1.0, 0.4839], ["Si", 0.3333, 0.3333, 0.4839], ["Si", 0.5, 0.6667, 0.4839], ["Si", 0.5, 0.1667, 0.4839], ["Si", 0.6667, 0.5, 0.4839], ["Si", 0.8333, 0.8333, 0.4839], ["Si", 0.6667, 1.0, 0.4839], ["Si", 0.8333, 0.3333, 0.4839], ["Si", 0.0, 0.6667, 0.4839], ["Si", 0.0, 0.1667, 0.4839], ["C", 0.1667, 0.6667, 0.4703], ["C", 0.3333, 0.0, 0.4703], ["C", 0.1667, 0.1667, 0.4703], ["C", 0.3333, 0.5, 0.4703], ["C", 0.5, 0.8333, 0.4703], ["C", 0.5, 0.3333, 0.4703], ["C", 0.6667, 0.6667, 0.4703], ["C", 0.8333, 0.0, 0.4703], ["C", 0.6667, 0.1667, 0.4703], ["C", 0.8333, 0.5, 0.4703], ["C", 0.0, 0.8333, 0.4703], ["C", 0.0, 0.3333, 0.4703], ["Si", 0.1667, 0.6667, 0.4294], ["Si", 0.3333, 0.0, 0.4294], ["Si", 0.1667, 0.1667, 0.4294], ["Si", 0.3333, 0.5, 0.4294], ["Si", 0.5, 0.8333, 0.4294], ["Si", 0.5, 0.3333, 0.4294], ["Si", 0.6667, 0.6667, 0.4294], ["Si", 0.8333, 0.0, 0.4294], ["Si", 0.6667, 0.1667, 0.4294], ["Si", 0.8333, 0.5, 0.4294], ["Si", 0.0, 0.8333, 0.4294], ["Si", 0.0, 0.3333, 0.4294], ["C", 1.0, 0.5, 0.4159], ["C", 0.1667, 0.8333, 0.4159], ["C", 0.0, 0.0, 0.4159], ["C", 0.1667, 0.3333, 0.4159], ["C", 0.3333, 0.6667, 0.4159], ["C", 0.3333, 0.1667, 0.4159], ["C", 0.5, 0.5, 0.4159], ["C", 0.6667, 0.8333, 0.4159], ["C", 0.5, 1.0, 0.4159], ["C", 0.6667, 0.3333, 0.4159], ["C", 0.8333, 0.6667, 0.4159], ["C", 0.8333, 0.1667, 0.4159], ["Si", 1.0, 0.5, 0.375], ["Si", 0.1667, 0.8333, 0.375], ["Si", 0.0, 0.0, 0.375], ["Si", 0.1667, 0.3333, 0.375], ["Si", 0.3333, 0.6667, 0.375], ["Si", 0.3333, 0.1667, 0.375], ["Si", 0.5, 0.5, 0.375], ["Si", 0.6667, 0.8333, 0.375], ["Si", 0.5, 1.0, 0.375], ["Si", 0.6667, 0.3333, 0.375], ["Si", 0.8333, 0.6667, 0.375], ["Si", 0.8333, 0.1667, 0.375], ["C", 0.1667, 0.6667, 0.3613], ["C", 0.3333, 0.0, 0.3613], ["C", 0.1667, 0.1667, 0.3613], ["C", 0.3333, 0.5, 0.3613], ["C", 0.5, 0.8333, 0.3613], ["C", 0.5, 0.3333, 0.3613], ["C", 0.6667, 0.6667, 0.3613], ["C", 0.8333, 0.0, 0.3613], ["C", 0.6667, 0.1667, 0.3613], ["C", 0.8333, 0.5, 0.3613], ["C", 0.0, 0.8333, 0.3613], ["C", 0.0, 0.3333, 0.3613], ["H", 0.1667, 0.6667, 0.3382], ["H", 0.3333, 0.0, 0.3382], ["H", 0.1667, 0.1667, 0.3382], ["H", 0.3333, 0.5, 0.3382], ["H", 0.5, 0.8333, 0.3382], ["H", 0.5, 0.3333, 0.3382], ["H", 0.6667, 0.6667, 0.3382], ["H", 0.8333, 0.0, 0.3382], ["H", 0.6667, 0.1667, 0.3382], ["H", 0.8333, 0.5, 0.3382], ["H", 0.0, 0.8333, 0.3382], ["H", 0.0, 0.3333, 0.3382], ["Si", 0.0075, 0.5069, 0.9993], ["Si", 0.1704, 0.8333, 0.9993], ["Si", 0.9965, 0.0032, 0.9987], ["Si", 0.1667, 0.3345, 0.0008], ["Si", 0.3374, 0.6691, 0.0002], ["Si", 0.327, 0.1661, 0.0], ["Si", 0.5005, 0.505, 0.9985], ["Si", 0.669, 0.8403, 0.0014], ["Si", 0.5025, 0.0054, 0.0009], ["Si", 0.6663, 0.3356, 0.001], ["Si", 0.8359, 0.6675, 0.9979], ["Si", 0.8311, 0.1725, 0.0009], ["C", 0.1706, 0.6698, 0.0146], ["C", 0.3334, 0.0021, 0.0131], ["C", 0.1625, 0.166, 0.0144], ["C", 0.3337, 0.5011, 0.0137], ["C", 0.5018, 0.8371, 0.014], ["C", 0.4977, 0.3354, 0.0124], ["C", 0.6706, 0.671, 0.0127], ["C", 0.8344, 0.0054, 0.0138], ["C", 0.6664, 0.1703, 0.0156], ["C", 0.8363, 0.503, 0.0126], ["C", 0.0014, 0.8363, 0.0114], ["C", 0.0006, 0.3373, 0.0131], ["Si", 0.1673, 0.667, 0.0546], ["Si", 0.3331, 0.0002, 0.0543], ["Si", 0.1656, 0.1661, 0.0547], ["Si", 0.3334, 0.5001, 0.0544], ["Si", 0.5001, 0.8338, 0.0547], ["Si", 0.4992, 0.3337, 0.054], ["Si", 0.6676, 0.6672, 0.054], ["Si", 0.8339, 0.0011, 0.0547], ["Si", 0.6666, 0.1672, 0.0553], ["Si", 0.8342, 0.5009, 0.054], ["Si", 0.0002, 0.8339, 0.0535], ["Si", 0.0002, 0.3344, 0.0543], ["C", 0.1667, 0.5, 0.068], ["C", 0.3333, 0.8333, 0.068], ["C", 0.1667, 1.0, 0.068], ["C", 0.3333, 0.3333, 0.068], ["C", 0.5, 0.6667, 0.068], ["C", 0.5, 0.1667, 0.068], ["C", 0.6667, 0.5, 0.068], ["C", 0.8333, 0.8333, 0.068], ["C", 0.6667, 1.0, 0.068], ["C", 0.8333, 0.3333, 0.068], ["C", 0.0, 0.6667, 0.068], ["C", 0.0, 0.1667, 0.068], ["Si", 0.1667, 0.5, 0.1089], ["Si", 0.3333, 0.8333, 0.1089], ["Si", 0.1667, 1.0, 0.1089], ["Si", 0.3333, 0.3333, 0.1089], ["Si", 0.5, 0.6667, 0.1089], ["Si", 0.5, 0.1667, 0.1089], ["Si", 0.6667, 0.5, 0.1089], ["Si", 0.8333, 0.8333, 0.1089], ["Si", 0.6667, 1.0, 0.1089], ["Si", 0.8333, 0.3333, 0.1089], ["Si", 0.0, 0.6667, 0.1089], ["Si", 0.0, 0.1667, 0.1089], ["C", 0.1667, 0.6667, 0.1226], ["C", 0.3333, 0.0, 0.1226], ["C", 0.1667, 0.1667, 0.1226], ["C", 0.3333, 0.5, 0.1226], ["C", 0.5, 0.8333, 0.1226], ["C", 0.5, 0.3333, 0.1226], ["C", 0.6667, 0.6667, 0.1226], ["C", 0.8333, 0.0, 0.1226], ["C", 0.6667, 0.1667, 0.1226], ["C", 0.8333, 0.5, 0.1226], ["C", 0.0, 0.8333, 0.1226], ["C", 0.0, 0.3333, 0.1226], ["Si", 0.1667, 0.6667, 0.1634], ["Si", 0.3333, 0.0, 0.1634], ["Si", 0.1667, 0.1667, 0.1634], ["Si", 0.3333, 0.5, 0.1634], ["Si", 0.5, 0.8333, 0.1634], ["Si", 0.5, 0.3333, 0.1634], ["Si", 0.6667, 0.6667, 0.1634], ["Si", 0.8333, 0.0, 0.1634], ["Si", 0.6667, 0.1667, 0.1634], ["Si", 0.8333, 0.5, 0.1634], ["Si", 0.0, 0.8333, 0.1634], ["Si", 0.0, 0.3333, 0.1634], ["C", 1.0, 0.5, 0.1769], ["C", 0.1667, 0.8333, 0.1769], ["C", 0.0, 0.0, 0.1769], ["C", 0.1667, 0.3333, 0.1769], ["C", 0.3333, 0.6667, 0.1769], ["C", 0.3333, 0.1667, 0.1769], ["C", 0.5, 0.5, 0.1769], ["C", 0.6667, 0.8333, 0.1769], ["C", 0.5, 1.0, 0.1769], ["C", 0.6667, 0.3333, 0.1769], ["C", 0.8333, 0.6667, 0.1769], ["C", 0.8333, 0.1667, 0.1769], ["Si", 1.0, 0.5, 0.2179], ["Si", 0.1667, 0.8333, 0.2179], ["Si", 0.0, 0.0, 0.2179], ["Si", 0.1667, 0.3333, 0.2179], ["Si", 0.3333, 0.6667, 0.2179], ["Si", 0.3333, 0.1667, 0.2179], ["Si", 0.5, 0.5, 0.2179], ["Si", 0.6667, 0.8333, 0.2179], ["Si", 0.5, 1.0, 0.2179], ["Si", 0.6667, 0.3333, 0.2179], ["Si", 0.8333, 0.6667, 0.2179], ["Si", 0.8333, 0.1667, 0.2179], ["C", 0.1667, 0.6667, 0.2315], ["C", 0.3333, 0.0, 0.2315], ["C", 0.1667, 0.1667, 0.2315], ["C", 0.3333, 0.5, 0.2315], ["C", 0.5, 0.8333, 0.2315], ["C", 0.5, 0.3333, 0.2315], ["C", 0.6667, 0.6667, 0.2315], ["C", 0.8333, 0.0, 0.2315], ["C", 0.6667, 0.1667, 0.2315], ["C", 0.8333, 0.5, 0.2315], ["C", 0.0, 0.8333, 0.2315], ["C", 0.0, 0.3333, 0.2315], ["H", 0.1667, 0.6667, 0.2547], ["H", 0.3333, 0.0, 0.2547], ["H", 0.1667, 0.1667, 0.2547], ["H", 0.3333, 0.5, 0.2547], ["H", 0.5, 0.8333, 0.2547], ["H", 0.5, 0.3333, 0.2547], ["H", 0.6667, 0.6667, 0.2547], ["H", 0.8333, 0.0, 0.2547], ["H", 0.6667, 0.1667, 0.2547], ["H", 0.8333, 0.5, 0.2547], ["H", 0.0, 0.8333, 0.2547], ["H", 0.0, 0.3333, 0.2547], ["O", 0.795, 0.1633, 0.6294], ["N", 0.6023, 0.394, 0.7694], ["O", 0.807, 0.8586, 0.6729], ["O", 0.3088, 0.4906, 0.7989], ["O", 0.2779, 0.0566, 0.8906], ["N", 0.3296, 0.2616, 0.7752], ["Ti", 0.8036, 0.4927, 0.6474], ["Si", 0.6631, 0.1773, 0.9526], ["O", 0.2974, 0.9832, 0.7575], ["Ti", 0.3729, 0.5955, 0.7105], ["O", 0.5111, 0.6802, 0.6839], ["N", 0.9878, 0.0207, 0.9598], ["Si", 0.1608, 0.1753, 0.9504], ["O", 0.01, 0.4936, 0.8494], ["N", 0.3417, 0.6776, 0.9631], ["N", 0.6887, 0.2767, 0.6743], ["O", 0.6996, 0.1069, 0.861], ["Si", 0.8193, 0.9373, 0.9419], ["O", 0.8116, 0.2676, 0.8116], ["Ti", 0.464, 0.1943, 0.7625], ["O", 0.08, 0.2946, 0.7589], ["O", 0.1413, 0.7781, 0.8635], ["O", 0.567, 0.9788, 0.7339], ["Si", 0.8333, 0.6813, 0.9279], ["O", 0.7317, 0.3647, 0.8667], ["Ti", 0.4726, 0.4606, 0.7722], ["O", 0.7466, 0.7728, 0.926], ["O", 0.791, 0.304, 0.7556], ["O", 0.6528, 0.8177, 0.6277], ["O", 0.2091, 0.221, 0.9176], ["Si", 0.3347, 0.006, 0.6419], ["O", 0.1611, 0.3138, 0.9656], ["O", 0.0308, 0.8407, 0.6692], ["O", 0.0873, 0.1153, 0.6758], ["O", 0.4052, 0.6002, 0.9054], ["O", 0.0797, 0.1667, 0.8174], ["O", 0.8465, 0.7151, 0.8184], ["O", 0.2231, 0.4508, 0.6842], ["O", 0.1576, 0.6813, 0.6794], ["Ti", 0.1013, 0.902, 0.883], ["Ti", 0.3327, 0.6999, 0.8894], ["Si", 0.7649, 0.4442, 0.7542], ["O", 0.8453, 0.6612, 0.9625], ["O", 0.6659, 0.3202, 0.9657], ["O", 0.654, 0.5586, 0.858], ["Ti", 0.6779, 0.133, 0.7091], ["O", 0.9865, 0.989, 0.628], ["Si", 0.0731, 0.164, 0.8525], ["O", 0.1161, 0.8303, 0.7207], ["O", 0.8037, 0.0778, 0.7725], ["O", 0.0218, 0.9975, 0.8644], ["O", 0.5224, 0.0311, 0.9658], ["O", 0.6743, 0.3535, 0.6244], ["Si", 0.9723, 0.9522, 0.6624], ["Ti", 0.8499, 0.3, 0.8499], ["O", 0.1786, 0.3439, 0.6307], ["O", 0.1914, 0.6723, 0.9156], ["Ti", 0.4383, 0.676, 0.8158], ["Si", 0.6535, 0.443, 0.8815], ["O", 0.2045, 0.8605, 0.6263], ["Si", 0.1271, 0.6539, 0.8412], ["O", 0.86, 0.1586, 0.7144], ["O", 0.447, 0.5277, 0.7368], ["O", 0.5297, 0.207, 0.724], ["O", 0.1791, 0.813, 0.9642], ["O", 0.0937, 0.7015, 0.8102], ["O", 0.063, 0.0383, 0.7394], ["Si", 0.959, 0.7079, 0.7951], ["O", 0.5149, 0.5306, 0.6297], ["Ti", 0.1869, 0.2969, 0.7899], ["O", 0.2943, 0.6717, 0.845], ["Ti", 0.5017, 0.6663, 0.942], ["O", 0.4464, 0.7976, 0.7891], ["N", 0.9909, 0.5036, 0.6326], ["O", 0.3174, 0.1451, 0.6296], ["O", 0.6107, 0.7637, 0.8386], ["N", 0.5012, 0.0397, 0.6299], ["O", 0.6773, 0.8635, 0.9655], ["Si", 0.1258, 0.9321, 0.7478], ["O", 0.0398, 0.5308, 0.9641], ["O", 0.5603, 0.1076, 0.7824], ["O", 0.3341, 0.719, 0.7326], ["O", 0.7539, 0.4797, 0.721], ["O", 0.8035, 0.0278, 0.9161], ["Ti", 0.5985, 0.3624, 0.6951], ["O", 0.6924, 0.5395, 0.6722], ["Si", 0.1877, 0.673, 0.9506], ["Ti", 0.6591, 0.0397, 0.8954], ["O", 0.5718, 0.5931, 0.803], ["O", 0.4856, 0.3364, 0.8919], ["O", 0.3078, 0.9721, 0.6763], ["O", 0.2436, 0.26, 0.863], ["O", 0.0284, 0.8514, 0.7758], ["Ti", 0.6445, 0.6937, 0.6567], ["O", 0.6374, 0.0217, 0.6772], ["O", 0.288, 0.1511, 0.9652], ["O", 0.8261, 0.6557, 0.6268], ["O", 0.9779, 0.2342, 0.8625], ["N", 0.5051, 0.5319, 0.9625], ["Ti", 0.1614, 0.5516, 0.6538], ["O", 0.3062, 0.6545, 0.6288], ["O", 0.6536, 0.1771, 0.9183], ["O", 0.403, 0.3212, 0.683], ["O", 0.7434, 0.5335, 0.9101], ["O", 0.8874, 0.574, 0.7731], ["Si", 0.1534, 0.8286, 0.6869], ["Ti", 0.4138, 0.8782, 0.7556], ["Si", 0.6829, 0.6623, 0.8306], ["O", 0.4792, 0.8757, 0.8963], ["Si", 0.6579, 0.1319, 0.6506], ["O", 0.8074, 0.1753, 0.9657], ["Ti", 0.2403, 0.2931, 0.6663], ["Si", 0.7395, 0.1826, 0.782], ["O", 0.9886, 0.793, 0.9133], ["Ti", 0.9457, 0.1246, 0.7445], ["Si", 0.3135, 0.2256, 0.891]]}, "structure_after_r2scan": {"lattice_angstrom": [[9.228, 5.328, 0.0], [-9.228, 5.328, 0.0], [0.0, 0.0, 46.226]], "sites_fractional": [["Si", 0.9978, 0.4989, 0.5942], ["Si", 0.1707, 0.8352, 0.5912], ["Si", 0.9958, 0.996, 0.5933], ["Si", 0.1679, 0.3337, 0.5947], ["Si", 0.3297, 0.6647, 0.5929], ["Si", 0.3301, 0.1647, 0.593], ["Si", 0.5024, 0.5049, 0.5946], ["Si", 0.6635, 0.8293, 0.5931], ["Si", 0.5015, 0.0061, 0.5923], ["Si", 0.6656, 0.3352, 0.5897], ["Si", 0.8313, 0.6653, 0.5915], ["Si", 0.8271, 0.1646, 0.5937], ["C", 0.1641, 0.6649, 0.5793], ["C", 0.3346, 0.003, 0.578], ["C", 0.164, 0.1657, 0.5806], ["C", 0.3332, 0.4997, 0.58], ["C", 0.4976, 0.8343, 0.5804], ["C", 0.4957, 0.3336, 0.58], ["C", 0.6664, 0.6666, 0.5785], ["C", 0.8307, 0.9994, 0.5802], ["C", 0.6668, 0.1682, 0.578], ["C", 0.8346, 0.501, 0.5782], ["C", 0.0006, 0.8326, 0.5795], ["C", 0.9988, 0.3313, 0.5813], ["Si", 0.1657, 0.6657, 0.5384], ["Si", 0.334, 0.001, 0.5378], ["Si", 0.1662, 0.1667, 0.5389], ["Si", 0.3335, 0.4998, 0.5389], ["Si", 0.4993, 0.8333, 0.5389], ["Si", 0.4984, 0.3334, 0.5386], ["Si", 0.6662, 0.6664, 0.5382], ["Si", 0.8328, 0.9999, 0.5389], ["Si", 0.6667, 0.1665, 0.5378], ["Si", 0.8344, 0.5005, 0.5379], ["Si", 0.9999, 0.833, 0.5384], ["Si", 0.9998, 0.3329, 0.5393], ["C", 0.1667, 0.5, 0.5249], ["C", 0.3333, 0.8333, 0.5249], ["C", 0.1667, 1.0, 0.5249], ["C", 0.3333, 0.3333, 0.5249], ["C", 0.5, 0.6667, 0.5249], ["C", 0.5, 0.1667, 0.5249], ["C", 0.6667, 0.5, 0.5249], ["C", 0.8333, 0.8333, 0.5249], ["C", 0.6667, 1.0, 0.5249], ["C", 0.8333, 0.3333, 0.5249], ["C", 0.0, 0.6667, 0.5249], ["C", 0.0, 0.1667, 0.5249], ["Si", 0.1667, 0.5, 0.4839], ["Si", 0.3333, 0.8333, 0.4839], ["Si", 0.1667, 1.0, 0.4839], ["Si", 0.3333, 0.3333, 0.4839], ["Si", 0.5, 0.6667, 0.4839], ["Si", 0.5, 0.1667, 0.4839], ["Si", 0.6667, 0.5, 0.4839], ["Si", 0.8333, 0.8333, 0.4839], ["Si", 0.6667, 1.0, 0.4839], ["Si", 0.8333, 0.3333, 0.4839], ["Si", 0.0, 0.6667, 0.4839], ["Si", 0.0, 0.1667, 0.4839], ["C", 0.1667, 0.6667, 0.4703], ["C", 0.3333, 0.0, 0.4703], ["C", 0.1667, 0.1667, 0.4703], ["C", 0.3333, 0.5, 0.4703], ["C", 0.5, 0.8333, 0.4703], ["C", 0.5, 0.3333, 0.4703], ["C", 0.6667, 0.6667, 0.4703], ["C", 0.8333, 0.0, 0.4703], ["C", 0.6667, 0.1667, 0.4703], ["C", 0.8333, 0.5, 0.4703], ["C", 0.0, 0.8333, 0.4703], ["C", 0.0, 0.3333, 0.4703], ["Si", 0.1667, 0.6667, 0.4294], ["Si", 0.3333, 0.0, 0.4294], ["Si", 0.1667, 0.1667, 0.4294], ["Si", 0.3333, 0.5, 0.4294], ["Si", 0.5, 0.8333, 0.4294], ["Si", 0.5, 0.3333, 0.4294], ["Si", 0.6667, 0.6667, 0.4294], ["Si", 0.8333, 0.0, 0.4294], ["Si", 0.6667, 0.1667, 0.4294], ["Si", 0.8333, 0.5, 0.4294], ["Si", 0.0, 0.8333, 0.4294], ["Si", 0.0, 0.3333, 0.4294], ["C", 1.0, 0.5, 0.4159], ["C", 0.1667, 0.8333, 0.4159], ["C", 0.0, 0.0, 0.4159], ["C", 0.1667, 0.3333, 0.4159], ["C", 0.3333, 0.6667, 0.4159], ["C", 0.3333, 0.1667, 0.4159], ["C", 0.5, 0.5, 0.4159], ["C", 0.6667, 0.8333, 0.4159], ["C", 0.5, 1.0, 0.4159], ["C", 0.6667, 0.3333, 0.4159], ["C", 0.8333, 0.6667, 0.4159], ["C", 0.8333, 0.1667, 0.4159], ["Si", 1.0, 0.5, 0.375], ["Si", 0.1667, 0.8333, 0.375], ["Si", 0.0, 0.0, 0.375], ["Si", 0.1667, 0.3333, 0.375], ["Si", 0.3333, 0.6667, 0.375], ["Si", 0.3333, 0.1667, 0.375], ["Si", 0.5, 0.5, 0.375], ["Si", 0.6667, 0.8333, 0.375], ["Si", 0.5, 1.0, 0.375], ["Si", 0.6667, 0.3333, 0.375], ["Si", 0.8333, 0.6667, 0.375], ["Si", 0.8333, 0.1667, 0.375], ["C", 0.1667, 0.6667, 0.3613], ["C", 0.3333, 0.0, 0.3613], ["C", 0.1667, 0.1667, 0.3613], ["C", 0.3333, 0.5, 0.3613], ["C", 0.5, 0.8333, 0.3613], ["C", 0.5, 0.3333, 0.3613], ["C", 0.6667, 0.6667, 0.3613], ["C", 0.8333, 0.0, 0.3613], ["C", 0.6667, 0.1667, 0.3613], ["C", 0.8333, 0.5, 0.3613], ["C", 0.0, 0.8333, 0.3613], ["C", 0.0, 0.3333, 0.3613], ["H", 0.1667, 0.6667, 0.3382], ["H", 0.3333, 0.0, 0.3382], ["H", 0.1667, 0.1667, 0.3382], ["H", 0.3333, 0.5, 0.3382], ["H", 0.5, 0.8333, 0.3382], ["H", 0.5, 0.3333, 0.3382], ["H", 0.6667, 0.6667, 0.3382], ["H", 0.8333, 0.0, 0.3382], ["H", 0.6667, 0.1667, 0.3382], ["H", 0.8333, 0.5, 0.3382], ["H", 0.0, 0.8333, 0.3382], ["H", 0.0, 0.3333, 0.3382], ["Si", 0.0067, 0.5031, 0.9994], ["Si", 0.1703, 0.8301, 0.9992], ["Si", 0.9967, 0.9991, 0.9988], ["Si", 0.1666, 0.3306, 0.0003], ["Si", 0.3368, 0.6656, 0.0005], ["Si", 0.3274, 0.1628, 0.0002], ["Si", 0.5002, 0.502, 0.9986], ["Si", 0.6691, 0.8366, 0.0013], ["Si", 0.502, 0.002, 0.001], ["Si", 0.6657, 0.3322, 0.0008], ["Si", 0.835, 0.6632, 0.9982], ["Si", 0.831, 0.1695, 0.0008], ["C", 0.1697, 0.6669, 0.0146], ["C", 0.3331, 0.999, 0.0131], ["C", 0.1627, 0.1632, 0.0143], ["C", 0.3329, 0.4976, 0.0136], ["C", 0.5021, 0.8343, 0.0138], ["C", 0.4978, 0.3325, 0.0124], ["C", 0.6705, 0.6682, 0.0127], ["C", 0.8343, 0.0026, 0.0135], ["C", 0.6663, 0.1676, 0.0155], ["C", 0.8356, 0.4994, 0.0126], ["C", 0.0012, 0.8327, 0.0113], ["C", 0.0009, 0.334, 0.0128], ["Si", 0.1672, 0.6665, 0.0547], ["Si", 0.3331, 0.9996, 0.0542], ["Si", 0.1654, 0.1656, 0.0546], ["Si", 0.3331, 0.4993, 0.0543], ["Si", 0.5002, 0.8334, 0.0546], ["Si", 0.4991, 0.3332, 0.0539], ["Si", 0.6675, 0.6666, 0.054], ["Si", 0.8338, 0.0006, 0.0545], ["Si", 0.6665, 0.1668, 0.0552], ["Si", 0.834, 0.5001, 0.054], ["Si", 0.0002, 0.8333, 0.0535], ["Si", 0.0002, 0.3338, 0.0542], ["C", 0.1667, 0.5, 0.068], ["C", 0.3333, 0.8333, 0.068], ["C", 0.1667, 1.0, 0.068], ["C", 0.3333, 0.3333, 0.068], ["C", 0.5, 0.6667, 0.068], ["C", 0.5, 0.1667, 0.068], ["C", 0.6667, 0.5, 0.068], ["C", 0.8333, 0.8333, 0.068], ["C", 0.6667, 1.0, 0.068], ["C", 0.8333, 0.3333, 0.068], ["C", 0.0, 0.6667, 0.068], ["C", 0.0, 0.1667, 0.068], ["Si", 0.1667, 0.5, 0.1089], ["Si", 0.3333, 0.8333, 0.1089], ["Si", 0.1667, 1.0, 0.1089], ["Si", 0.3333, 0.3333, 0.1089], ["Si", 0.5, 0.6667, 0.1089], ["Si", 0.5, 0.1667, 0.1089], ["Si", 0.6667, 0.5, 0.1089], ["Si", 0.8333, 0.8333, 0.1089], ["Si", 0.6667, 1.0, 0.1089], ["Si", 0.8333, 0.3333, 0.1089], ["Si", 0.0, 0.6667, 0.1089], ["Si", 0.0, 0.1667, 0.1089], ["C", 0.1667, 0.6667, 0.1226], ["C", 0.3333, 0.0, 0.1226], ["C", 0.1667, 0.1667, 0.1226], ["C", 0.3333, 0.5, 0.1226], ["C", 0.5, 0.8333, 0.1226], ["C", 0.5, 0.3333, 0.1226], ["C", 0.6667, 0.6667, 0.1226], ["C", 0.8333, 0.0, 0.1226], ["C", 0.6667, 0.1667, 0.1226], ["C", 0.8333, 0.5, 0.1226], ["C", 0.0, 0.8333, 0.1226], ["C", 0.0, 0.3333, 0.1226], ["Si", 0.1667, 0.6667, 0.1634], ["Si", 0.3333, 0.0, 0.1634], ["Si", 0.1667, 0.1667, 0.1634], ["Si", 0.3333, 0.5, 0.1634], ["Si", 0.5, 0.8333, 0.1634], ["Si", 0.5, 0.3333, 0.1634], ["Si", 0.6667, 0.6667, 0.1634], ["Si", 0.8333, 0.0, 0.1634], ["Si", 0.6667, 0.1667, 0.1634], ["Si", 0.8333, 0.5, 0.1634], ["Si", 0.0, 0.8333, 0.1634], ["Si", 0.0, 0.3333, 0.1634], ["C", 1.0, 0.5, 0.1769], ["C", 0.1667, 0.8333, 0.1769], ["C", 0.0, 0.0, 0.1769], ["C", 0.1667, 0.3333, 0.1769], ["C", 0.3333, 0.6667, 0.1769], ["C", 0.3333, 0.1667, 0.1769], ["C", 0.5, 0.5, 0.1769], ["C", 0.6667, 0.8333, 0.1769], ["C", 0.5, 1.0, 0.1769], ["C", 0.6667, 0.3333, 0.1769], ["C", 0.8333, 0.6667, 0.1769], ["C", 0.8333, 0.1667, 0.1769], ["Si", 1.0, 0.5, 0.2179], ["Si", 0.1667, 0.8333, 0.2179], ["Si", 0.0, 0.0, 0.2179], ["Si", 0.1667, 0.3333, 0.2179], ["Si", 0.3333, 0.6667, 0.2179], ["Si", 0.3333, 0.1667, 0.2179], ["Si", 0.5, 0.5, 0.2179], ["Si", 0.6667, 0.8333, 0.2179], ["Si", 0.5, 1.0, 0.2179], ["Si", 0.6667, 0.3333, 0.2179], ["Si", 0.8333, 0.6667, 0.2179], ["Si", 0.8333, 0.1667, 0.2179], ["C", 0.1667, 0.6667, 0.2315], ["C", 0.3333, 0.0, 0.2315], ["C", 0.1667, 0.1667, 0.2315], ["C", 0.3333, 0.5, 0.2315], ["C", 0.5, 0.8333, 0.2315], ["C", 0.5, 0.3333, 0.2315], ["C", 0.6667, 0.6667, 0.2315], ["C", 0.8333, 0.0, 0.2315], ["C", 0.6667, 0.1667, 0.2315], ["C", 0.8333, 0.5, 0.2315], ["C", 0.0, 0.8333, 0.2315], ["C", 0.0, 0.3333, 0.2315], ["H", 0.1667, 0.6667, 0.2547], ["H", 0.3333, 0.0, 0.2547], ["H", 0.1667, 0.1667, 0.2547], ["H", 0.3333, 0.5, 0.2547], ["H", 0.5, 0.8333, 0.2547], ["H", 0.5, 0.3333, 0.2547], ["H", 0.6667, 0.6667, 0.2547], ["H", 0.8333, 0.0, 0.2547], ["H", 0.6667, 0.1667, 0.2547], ["H", 0.8333, 0.5, 0.2547], ["H", 0.0, 0.8333, 0.2547], ["H", 0.0, 0.3333, 0.2547], ["O", 0.7957, 0.1551, 0.6289], ["N", 0.6008, 0.358, 0.7707], ["O", 0.8125, 0.8467, 0.6726], ["O", 0.3176, 0.4575, 0.7977], ["O", 0.2753, 0.0278, 0.8922], ["N", 0.3291, 0.2327, 0.7725], ["Ti", 0.807, 0.4878, 0.6473], ["Si", 0.6621, 0.1714, 0.9527], ["O", 0.2948, 0.9505, 0.7576], ["Ti", 0.381, 0.5717, 0.7101], ["O", 0.5187, 0.664, 0.684], ["N", 0.9889, 0.0134, 0.9596], ["Si", 0.1618, 0.1669, 0.9502], ["O", 0.0176, 0.4636, 0.8467], ["N", 0.3411, 0.6715, 0.9633], ["N", 0.6941, 0.2635, 0.6745], ["O", 0.6991, 0.0851, 0.8616], ["Si", 0.821, 0.9262, 0.9417], ["O", 0.8046, 0.2331, 0.8114], ["Ti", 0.463, 0.1631, 0.7617], ["O", 0.0757, 0.2632, 0.7593], ["O", 0.1509, 0.747, 0.8637], ["O", 0.5645, 0.95, 0.7326], ["Si", 0.8292, 0.6648, 0.9279], ["O", 0.7455, 0.3481, 0.868], ["Ti", 0.4755, 0.4324, 0.7717], ["O", 0.7536, 0.7658, 0.9248], ["O", 0.7842, 0.2661, 0.7551], ["O", 0.6534, 0.8102, 0.6279], ["O", 0.212, 0.2051, 0.9171], ["Si", 0.3363, 0.0014, 0.6417], ["O", 0.1627, 0.3068, 0.965], ["O", 0.034, 0.8263, 0.6683], ["O", 0.0951, 0.1026, 0.6757], ["O", 0.3968, 0.5818, 0.9058], ["O", 0.0861, 0.1291, 0.8161], ["O", 0.8521, 0.6835, 0.8189], ["O", 0.2314, 0.4351, 0.6838], ["O", 0.1657, 0.6686, 0.6784], ["Ti", 0.1042, 0.8701, 0.8831], ["Ti", 0.3286, 0.6835, 0.8895], ["Si", 0.7642, 0.4103, 0.7552], ["O", 0.8417, 0.652, 0.9627], ["O", 0.6638, 0.3142, 0.9655], ["O", 0.6504, 0.5249, 0.8571], ["Ti", 0.6785, 0.108, 0.7091], ["O", 0.9877, 0.9814, 0.628], ["Si", 0.0754, 0.1283, 0.8514], ["O", 0.1175, 0.8069, 0.7194], ["O", 0.7991, 0.0413, 0.7727], ["O", 0.0247, 0.9626, 0.8636], ["O", 0.522, 0.0252, 0.9658], ["O", 0.6752, 0.3481, 0.6249], ["Si", 0.9778, 0.9407, 0.6621], ["Ti", 0.8527, 0.2717, 0.8496], ["O", 0.1782, 0.3407, 0.6307], ["O", 0.1911, 0.6634, 0.9159], ["Ti", 0.4455, 0.6476, 0.8156], ["Si", 0.656, 0.4174, 0.882], ["O", 0.2075, 0.8573, 0.6259], ["Si", 0.1351, 0.6262, 0.8401], ["O", 0.8577, 0.127, 0.7147], ["O", 0.4561, 0.5008, 0.7361], ["O", 0.5293, 0.1821, 0.7235], ["O", 0.1802, 0.8083, 0.964], ["O", 0.1046, 0.6803, 0.8095], ["O", 0.0635, 0.0099, 0.7401], ["Si", 0.962, 0.674, 0.7952], ["O", 0.5156, 0.5217, 0.6296], ["Ti", 0.1889, 0.2655, 0.7893], ["O", 0.3015, 0.644, 0.8441], ["Ti", 0.4944, 0.6565, 0.9422], ["O", 0.4521, 0.7655, 0.7883], ["N", 0.993, 0.4985, 0.6324], ["O", 0.3165, 0.1407, 0.6298], ["O", 0.6181, 0.737, 0.8375], ["N", 0.5024, 0.0371, 0.6297], ["O", 0.6782, 0.8532, 0.9649], ["Si", 0.1244, 0.9009, 0.7474], ["O", 0.0396, 0.5257, 0.9642], ["O", 0.5548, 0.068, 0.7816], ["O", 0.3362, 0.6893, 0.7326], ["O", 0.7562, 0.4553, 0.7225], ["O", 0.8031, 0.0178, 0.9163], ["Ti", 0.6046, 0.3466, 0.6955], ["O", 0.6979, 0.5269, 0.6734], ["Si", 0.1874, 0.6672, 0.9509], ["Ti", 0.6559, 0.025, 0.8966], ["O", 0.5789, 0.5655, 0.8023], ["O", 0.4869, 0.3056, 0.8913], ["O", 0.3096, 0.9625, 0.676], ["O", 0.2446, 0.2264, 0.8624], ["O", 0.0201, 0.8092, 0.7738], ["Ti", 0.6514, 0.6836, 0.6558], ["O", 0.638, 0.0068, 0.676], ["O", 0.2893, 0.1454, 0.9654], ["O", 0.8201, 0.6496, 0.6271], ["O", 0.9777, 0.1983, 0.8599], ["N", 0.5049, 0.5269, 0.9623], ["Ti", 0.1641, 0.5357, 0.6527], ["O", 0.3069, 0.6475, 0.6284], ["O", 0.6522, 0.1666, 0.9183], ["O", 0.4092, 0.3065, 0.6823], ["O", 0.7368, 0.5157, 0.9105], ["O", 0.8875, 0.5306, 0.7756], ["Si", 0.1579, 0.8139, 0.6856], ["Ti", 0.4153, 0.8488, 0.7555], ["Si", 0.688, 0.6325, 0.8303], ["O", 0.479, 0.8566, 0.8975], ["Si", 0.6595, 0.1217, 0.6503], ["O", 0.8072, 0.1717, 0.9655], ["Ti", 0.2481, 0.2796, 0.6653], ["Si", 0.7339, 0.1455, 0.7819], ["O", 0.9867, 0.7648, 0.9127], ["Ti", 0.9429, 0.0928, 0.745], ["Si", 0.3137, 0.198, 0.8913]]}, "definitions": "The barrier for holes is the channel's valence edge less the insulator's, and that for electrons is the insulator's conduction edge less the channel's. By our own rule, the glass's valence edge passes over one filled level for every 20 anions, which in oxides usually puts it 0.2 to 0.7 eV under the highest, and with nitrogen can put it further. Its conduction edge passes over up to as many empty levels that are spread over fewer than ten atoms.", "run_times": ["r²SCAN and HSE06 on the channel's crystal (8 atoms): 8 s on 16 vCPUs (Intel Xeon).", "melt, quench and vibrations of the glass with PET-MAD, 6 runs (110 atoms): 1,489 to 2,947 s each on 4 vCPUs (AMD EPYC).", "r²SCAN relaxation of the glass in the DFT code, 6 runs (110 atoms): 223 to 643 s each on 16 vCPUs (Intel Xeon).", "levels of the glass in the DFT code, once with HSE06 and twice with dielectric-dependent PBE0, 6 runs (110 atoms): 568 to 1,059 s each on 16 vCPUs (Intel Xeon).", "melt and quench of the insulator on the channel with PET-MAD, 10 runs (284 atoms): 925 to 2,142 s each on 16 vCPUs (AMD EPYC, Intel Xeon).", "r²SCAN relaxation of the stack in the DFT code, 10 runs (380 atoms): 222 to 560 s each on 16 vCPUs (Intel Xeon)."]}